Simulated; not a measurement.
{"material": "amorphous P₀.₈La₀.₂O₂.₃ on monolayer MoS₂", "family": "amorphous insulators on monolayer channels", "design": {"channel": "MoS2", "host": "P", "guest": "La", "share": 0.2, "nitrogen": 0}, "what": "one periodic stack of amorphous P₀.₈La₀.₂O₂.₃ and monolayer MoS₂, with two interfaces", "formula": "La7Mo12H8O87P29S24", "method": "A stack is periodic, with one perfect trigonal prismatic sheet of 12 formula units between the two faces of a film of the insulator. The film was melted and quenched alone by the learned potential PET-MAD, with every mass set to 25 u, and four hydrogens on each face, which extra anions balance (two H₂O in an oxide). Restraints kept it within 21 Å, the anions apart, and each hydrogen on an anion near its face. That potential, with D3's dispersion, laid the sheet on the film and set the stack's height. Then r²SCAN+rVV10 relaxed its atoms for up to about eight steps at Γ, and r²SCAN at one other k-point lined up the sheet and the film's middle by the potentials at their atoms. The insulator's edges are medians over 6 cells of the glass alone, which PET-MAD quenched and r²SCAN relaxed. They are from PBE0 with 1/ε∞ of exact exchange, in one snapshot of PET-MAD's zero-point and 300 K vibrations. The sheet is cut from the 2H crystal, as r²SCAN+rVV10 relaxes that. Its edges are the free sheet's in HSE06, each moved as spin–orbit coupling moves r²SCAN's. The code is our DFT code, but for the crystal, the spin–orbit shifts and the glass's ε∞, which are VASP's.", "check_against_measurements": {"summary": "This method failed its check, against 20 barriers for holes by photoemission on MoS₂ and WS₂ of one or more layers. A change of insulator was 1.31 eV off (root mean square), where 0.5 was allowed and predicting no change gives 1.28. The values were 1.0 eV off, and the worst, one each of TiO₂ and ZnO, 2.5 eV. Three changes of channel on silica were 0.95 eV off, against 0.57. Six conduction edges by internal photoemission were from 0.4 eV too low to 1.4 eV too high. These figures are from before hydrogen was tethered to the anions in the melt. The channel's gap, which the barrier for electrons subtracts, is unchecked, as are the density, the permittivity and the bonds.", "properties": {}}, "caveats": ["The barriers rest on the dipoles of the film's faces, which the potential and the assumed amount of hydrogen set, and the standard errors leave that out. The potential feels no long-range field, and nothing keeps a film unpolarised. So a stack's barriers are for the film's middle, between faces whose own can differ by 2 eV. An insulator that is grown on a sheet may meet it quite differently, and its screening of the sheet's gap isn't included.", "A stack has a gap if r²SCAN gives it over 0.3 eV at its one k-point. The others are averaged in, and the mean is unsound if they are the majority.", "By our own rule, a cell is partly crystallised if its cations' strongest Bragg peak is over half a perfect crystal's. Glassy ones have 0.15 to 0.4 of it, and some lie between.", "The hybrid's gaps of these glasses can miss those of real films by about 2 eV either way. Silica's is 9.9 eV against a measured 8.9 (Afanas'ev and Stesmans, 2000).", "The quick quench leaves defects in some films, such as molecules of water, or silicon with under four anions."], "this_stack": {"electron_barrier_ev": 2.622, "hole_barrier_ev": 4.319, "r2scan_gap_at_one_k_point_ev": 2.118}, "mean_of_all_stacks": {"electron_barrier_ev": 3.267, "hole_barrier_ev": 3.674, "percent_with_a_gap": 68.75}, "partly_crystallised": false, "strongest_bragg_peak_of_the_cations": 0.195, "closest_pair_across_without_hydrogen": {"atoms": "S–O", "angstrom": 3.04}, "hydrogens_on_no_anion": 0, "oxygens_with_two_or_more_hydrogens": 1, "quench_ps": 14.7, "structure_from_learned_potential": {"lattice_angstrom": [[11.0, 0.0, 0.0], [-5.5, 9.526, 0.0], [0.0, 0.0, 26.798]], "sites_fractional": [["Mo", 0.1539, 0.6709, 0.0475], ["S", 0.8189, 0.3376, 0.9892], ["S", 0.8205, 0.3374, 0.1052], ["Mo", 0.3199, 0.0037, 0.0479], ["S", 0.9873, 0.6707, 0.9897], ["S", 0.9875, 0.6708, 0.1056], ["Mo", 0.1531, 0.1706, 0.0472], ["S", 0.8197, 0.8371, 0.9898], ["S", 0.818, 0.8378, 0.1041], ["Mo", 0.3198, 0.5041, 0.0469], ["S", 0.9871, 0.1711, 0.9886], ["S", 0.9854, 0.1716, 0.1039], ["Mo", 0.4863, 0.8379, 0.0472], ["S", 0.1536, 0.5053, 0.989], ["S", 0.1532, 0.5036, 0.1051], ["Mo", 0.487, 0.3376, 0.0475], ["S", 0.1535, 0.0035, 0.9896], ["S", 0.1527, 0.0048, 0.1059], ["Mo", 0.6518, 0.6693, 0.047], ["S", 0.3205, 0.3371, 0.9892], ["S", 0.3196, 0.3379, 0.1052], ["Mo", 0.8187, 0.005, 0.0465], ["S", 0.4865, 0.6713, 0.9887], ["S", 0.4861, 0.671, 0.105], ["Mo", 0.6531, 0.1707, 0.0474], ["S", 0.3198, 0.8378, 0.9896], ["S", 0.3203, 0.8371, 0.1057], ["Mo", 0.8202, 0.5042, 0.0476], ["S", 0.4864, 0.1704, 0.9897], ["S", 0.4874, 0.1714, 0.1056], ["Mo", 0.9871, 0.837, 0.0477], ["S", 0.6532, 0.5036, 0.9896], ["S", 0.6534, 0.5048, 0.1056], ["Mo", 0.9866, 0.3381, 0.0466], ["S", 0.6519, 0.0047, 0.989], ["S", 0.6533, 0.0047, 0.1052], ["O", 0.8738, 0.9343, 0.3827], ["O", 0.1776, 0.5705, 0.5086], ["O", 0.0741, 0.4771, 0.7823], ["O", 0.558, 0.0078, 0.6348], ["O", 0.5979, 0.9879, 0.3883], ["O", 0.909, 0.2911, 0.6259], ["O", 0.9334, 0.8057, 0.8861], ["O", 0.015, 0.8119, 0.3836], ["La", 0.3545, 0.4272, 0.631], ["P", 0.084, 0.0612, 0.6519], ["P", 0.1704, 0.1518, 0.8056], ["O", 0.403, 0.025, 0.2169], ["O", 0.3977, 0.3294, 0.7096], ["P", 0.5607, 0.8856, 0.6536], ["O", 0.3192, 0.8752, 0.297], ["P", 0.6237, 0.3433, 0.6324], ["O", 0.9413, 0.1873, 0.2704], ["O", 0.2859, 0.055, 0.5014], ["O", 0.7443, 0.4913, 0.648], ["O", 0.1138, 0.1957, 0.4304], ["P", 0.5705, 0.0764, 0.4224], ["P", 0.8264, 0.2849, 0.5822], ["O", 0.5884, 0.2464, 0.6799], ["O", 0.6013, 0.8909, 0.5199], ["P", 0.7394, 0.6325, 0.6642], ["P", 0.0724, 0.2786, 0.3975], ["O", 0.5766, 0.028, 0.2828], ["O", 0.5912, 0.3873, 0.3127], ["O", 0.2163, 0.5178, 0.6767], ["O", 0.4176, 0.4283, 0.384], ["O", 0.7614, 0.1379, 0.5547], ["P", 0.8958, 0.8358, 0.4152], ["O", 0.1231, 0.0381, 0.6007], ["O", 0.8586, 0.6896, 0.8042], ["P", 0.1481, 0.6904, 0.491], ["O", 0.8567, 0.5579, 0.225], ["P", 0.3621, 0.9783, 0.5011], ["O", 0.4164, 0.1276, 0.3021], ["O", 0.7608, 0.5355, 0.5492], ["O", 0.116, 0.9935, 0.6944], ["O", 0.9249, 0.2171, 0.38], ["O", 0.4729, 0.4611, 0.7928], ["O", 0.319, 0.4697, 0.4799], ["P", 0.0185, 0.154, 0.2315], ["O", 0.9052, 0.9796, 0.652], ["O", 0.7671, 0.6936, 0.4203], ["O", 0.6097, 0.9215, 0.8007], ["P", 0.3382, 0.427, 0.3381], ["O", 0.8447, 0.6947, 0.7044], ["O", 0.2604, 0.5748, 0.8509], ["P", 0.909, 0.9068, 0.2357], ["O", 0.5133, 0.4173, 0.485], ["O", 0.7986, 0.8464, 0.275], ["O", 0.051, 0.7892, 0.2931], ["O", 0.8576, 0.5717, 0.3444], ["O", 0.4718, 0.2895, 0.2292], ["La", 0.0153, 0.3149, 0.7186], ["O", 0.1538, 0.663, 0.2416], ["O", 0.332, 0.1968, 0.7917], ["O", 0.8289, 0.4724, 0.4636], ["O", 0.4973, 0.0488, 0.5358], ["O", 0.0123, 0.5045, 0.8698], ["O", 0.9733, 0.8961, 0.4633], ["O", 0.0135, 0.6567, 0.5218], ["O", 0.5927, 0.1009, 0.7482], ["P", 0.4153, 0.434, 0.5187], ["O", 0.8057, 0.3462, 0.7338], ["P", 0.1327, 0.5741, 0.8271], ["O", 0.158, 0.7195, 0.8153], ["O", 0.5768, 0.315, 0.7669], ["O", 0.421, 0.9683, 0.4491], ["O", 0.6174, 0.9025, 0.709], ["P", 0.8089, 0.6806, 0.857], ["P", 0.8122, 0.881, 0.6091], ["O", 0.6754, 0.6871, 0.864], ["P", 0.1726, 0.7462, 0.2861], ["O", 0.6768, 0.1203, 0.4699], ["O", 0.054, 0.0355, 0.2567], ["O", 0.074, 0.3114, 0.5179], ["P", 0.8561, 0.5177, 0.5165], ["O", 0.8569, 0.937, 0.5588], ["O", 0.4944, 0.3274, 0.6119], ["P", 0.1645, 0.432, 0.4852], ["O", 0.3771, 0.5545, 0.3098], ["La", 0.0876, 0.0907, 0.5145], ["O", 0.2718, 0.8223, 0.5206], ["La", 0.06, 0.8029, 0.7533], ["O", 0.3319, 0.3005, 0.3021], ["La", 0.4857, 0.671, 0.8202], ["La", 0.6381, 0.4548, 0.4046], ["O", 0.1717, 0.346, 0.3514], ["P", 0.2958, 0.6665, 0.6992], ["P", 0.6698, 0.0078, 0.7553], ["P", 0.6524, 0.2591, 0.7332], ["O", 0.897, 0.4039, 0.5439], ["O", 0.1253, 0.6716, 0.3406], ["O", 0.6584, 0.846, 0.623], ["O", 0.5703, 0.204, 0.4059], ["O", 0.1313, 0.2383, 0.7735], ["O", 0.8233, 0.1006, 0.7508], ["O", 0.5901, 0.5921, 0.6711], ["O", 0.1503, 0.7133, 0.438], ["O", 0.107, 0.4202, 0.4312], ["O", 0.3774, 0.6708, 0.7449], ["O", 0.178, 0.1972, 0.8619], ["O", 0.1295, 0.26, 0.2004], ["O", 0.9301, 0.8044, 0.2039], ["O", 0.1243, 0.2151, 0.6604], ["O", 0.0922, 0.9965, 0.8027], ["O", 0.4706, 0.5504, 0.5576], ["O", 0.3041, 0.3018, 0.5461], ["La", 0.7698, 0.0187, 0.3268], ["P", 0.438, 0.3345, 0.7625], ["P", 0.6334, 0.0352, 0.5203], ["O", 0.8924, 0.0148, 0.1999], ["O", 0.8018, 0.7339, 0.6163], ["P", 0.9951, 0.7009, 0.3449], ["O", 0.7805, 0.5383, 0.8814], ["O", 0.2123, 0.7394, 0.7018], ["O", 0.685, 0.2809, 0.5954], ["O", 0.4187, 0.7434, 0.6545], ["P", 0.4606, 0.2843, 0.2869], ["P", 0.4401, 0.0164, 0.2693], ["H", 0.8024, 0.5175, 0.255], ["H", 0.946, 0.5606, 0.2294], ["H", 0.4384, 0.194, 0.2146], ["H", 0.8938, 0.7001, 0.2158], ["H", 0.1914, 0.2907, 0.8652], ["H", 0.0541, 0.5113, 0.9023], ["H", 0.9039, 0.8281, 0.9173], ["H", 0.859, 0.5212, 0.8765]]}, "structure_after_r2scan": {"lattice_angstrom": [[11.0, 0.0, 0.0], [-5.5, 9.526, 0.0], [0.0, 0.0, 26.798]], "sites_fractional": [["Mo", 0.1295, 0.6701, 0.0423], ["S", 0.7947, 0.3369, 0.9836], ["S", 0.7952, 0.336, 0.1003], ["Mo", 0.2953, 0.0031, 0.0423], ["S", 0.9628, 0.669, 0.9846], ["S", 0.9624, 0.6693, 0.1005], ["Mo", 0.1288, 0.1703, 0.0418], ["S", 0.796, 0.8368, 0.9839], ["S", 0.7939, 0.8362, 0.0994], ["Mo", 0.2957, 0.503, 0.0414], ["S", 0.9625, 0.1705, 0.9831], ["S", 0.9613, 0.1703, 0.0994], ["Mo", 0.4621, 0.8367, 0.0417], ["S", 0.1284, 0.5037, 0.9837], ["S", 0.1291, 0.5023, 0.1002], ["Mo", 0.462, 0.3366, 0.0417], ["S", 0.1291, 0.0032, 0.984], ["S", 0.1288, 0.004, 0.1007], ["Mo", 0.6281, 0.669, 0.0414], ["S", 0.2955, 0.3364, 0.9832], ["S", 0.296, 0.3371, 0.0999], ["Mo", 0.7953, 0.0039, 0.0414], ["S", 0.4621, 0.6701, 0.9829], ["S", 0.4619, 0.6694, 0.0998], ["Mo", 0.6285, 0.1697, 0.0418], ["S", 0.295, 0.8367, 0.9837], ["S", 0.2962, 0.8367, 0.1006], ["Mo", 0.795, 0.5029, 0.0422], ["S", 0.4614, 0.1693, 0.9837], ["S", 0.4623, 0.1705, 0.1002], ["Mo", 0.9627, 0.8365, 0.0424], ["S", 0.6285, 0.5025, 0.9836], ["S", 0.6281, 0.5033, 0.1003], ["Mo", 0.9616, 0.3365, 0.0416], ["S", 0.6282, 0.0034, 0.9833], ["S", 0.6289, 0.0032, 0.1001], ["O", 0.8695, 0.9339, 0.3865], ["O", 0.1798, 0.5739, 0.5081], ["O", 0.0778, 0.4832, 0.7816], ["O", 0.5663, 0.0076, 0.637], ["O", 0.6007, 0.9934, 0.3869], ["O", 0.9116, 0.2864, 0.6282], ["O", 0.9452, 0.8035, 0.8855], ["O", 0.0197, 0.822, 0.3812], ["La", 0.3683, 0.438, 0.6345], ["P", 0.0993, 0.0672, 0.6539], ["P", 0.1799, 0.1586, 0.8083], ["O", 0.4026, 0.0186, 0.2173], ["O", 0.4095, 0.3403, 0.7127], ["P", 0.5728, 0.8877, 0.6564], ["O", 0.3226, 0.867, 0.2968], ["P", 0.6307, 0.3452, 0.6342], ["O", 0.9551, 0.1805, 0.2707], ["O", 0.2962, 0.0601, 0.5032], ["O", 0.7561, 0.4918, 0.6488], ["O", 0.1183, 0.1977, 0.4317], ["P", 0.5749, 0.0764, 0.424], ["P", 0.8298, 0.2833, 0.5845], ["O", 0.5938, 0.2487, 0.6818], ["O", 0.6081, 0.8875, 0.5242], ["P", 0.7582, 0.6364, 0.6657], ["P", 0.0781, 0.2807, 0.3983], ["O", 0.5798, 0.0179, 0.2811], ["O", 0.5946, 0.3804, 0.3148], ["O", 0.2242, 0.5228, 0.6794], ["O", 0.4212, 0.4246, 0.3859], ["O", 0.7671, 0.1392, 0.5554], ["P", 0.903, 0.8399, 0.4171], ["O", 0.1369, 0.0427, 0.6026], ["O", 0.8728, 0.6891, 0.8037], ["P", 0.148, 0.6935, 0.4925], ["O", 0.851, 0.5451, 0.2272], ["P", 0.3685, 0.9796, 0.5027], ["O", 0.4241, 0.1196, 0.3035], ["O", 0.762, 0.533, 0.5514], ["O", 0.1335, 0.0025, 0.6968], ["O", 0.931, 0.2214, 0.3806], ["O", 0.4849, 0.468, 0.7967], ["O", 0.326, 0.4769, 0.4819], ["P", 0.0251, 0.1445, 0.2295], ["O", 0.9197, 0.9828, 0.6546], ["O", 0.7791, 0.6953, 0.4245], ["O", 0.6124, 0.9232, 0.8032], ["P", 0.3435, 0.4194, 0.339], ["O", 0.8704, 0.6979, 0.7035], ["O", 0.2591, 0.5605, 0.8516], ["P", 0.9089, 0.898, 0.235], ["O", 0.5203, 0.425, 0.4867], ["O", 0.8066, 0.8459, 0.2772], ["O", 0.0546, 0.784, 0.2919], ["O", 0.8611, 0.576, 0.3465], ["O", 0.4733, 0.2834, 0.2314], ["La", 0.0217, 0.3159, 0.7205], ["O", 0.1547, 0.6471, 0.245], ["O", 0.3414, 0.2039, 0.7941], ["O", 0.8346, 0.4705, 0.4666], ["O", 0.5036, 0.0467, 0.5373], ["O", 0.0139, 0.5029, 0.8694], ["O", 0.9876, 0.9034, 0.4638], ["O", 0.0158, 0.6578, 0.5251], ["O", 0.5984, 0.1029, 0.7499], ["P", 0.4225, 0.4407, 0.5208], ["O", 0.8122, 0.3468, 0.7346], ["P", 0.1374, 0.5722, 0.8284], ["O", 0.1741, 0.7224, 0.8185], ["O", 0.5853, 0.3187, 0.7691], ["O", 0.4256, 0.9666, 0.4507], ["O", 0.6294, 0.9069, 0.7117], ["P", 0.8195, 0.6814, 0.8559], ["P", 0.826, 0.8851, 0.6117], ["O", 0.6905, 0.6961, 0.862], ["P", 0.175, 0.7381, 0.2872], ["O", 0.6819, 0.1107, 0.4708], ["O", 0.0603, 0.0239, 0.2527], ["O", 0.08, 0.3157, 0.5186], ["P", 0.8593, 0.5166, 0.5193], ["O", 0.8696, 0.9429, 0.5614], ["O", 0.5031, 0.3339, 0.6138], ["P", 0.1704, 0.436, 0.4858], ["O", 0.3852, 0.5441, 0.3087], ["La", 0.0971, 0.0962, 0.5165], ["O", 0.2738, 0.8238, 0.5222], ["La", 0.0792, 0.8115, 0.7565], ["O", 0.3342, 0.2877, 0.3058], ["La", 0.4907, 0.6749, 0.8255], ["La", 0.6451, 0.4576, 0.4064], ["O", 0.1775, 0.3444, 0.3521], ["P", 0.3089, 0.6707, 0.7022], ["P", 0.6765, 0.011, 0.7585], ["P", 0.6588, 0.2614, 0.7351], ["O", 0.903, 0.4058, 0.5477], ["O", 0.1278, 0.6726, 0.343], ["O", 0.6733, 0.8512, 0.6262], ["O", 0.5761, 0.2075, 0.4116], ["O", 0.1394, 0.2433, 0.7757], ["O", 0.8302, 0.1046, 0.755], ["O", 0.6105, 0.5991, 0.6748], ["O", 0.1458, 0.7194, 0.4398], ["O", 0.115, 0.4235, 0.4314], ["O", 0.3892, 0.6707, 0.7475], ["O", 0.1873, 0.2042, 0.8644], ["O", 0.134, 0.2489, 0.1975], ["O", 0.9163, 0.7888, 0.2025], ["O", 0.1371, 0.2209, 0.6617], ["O", 0.103, 0.003, 0.8057], ["O", 0.4782, 0.5571, 0.5596], ["O", 0.3111, 0.3089, 0.5481], ["La", 0.7779, 0.022, 0.3266], ["P", 0.4487, 0.3423, 0.7657], ["P", 0.6388, 0.0312, 0.5223], ["O", 0.892, 0.0067, 0.1999], ["O", 0.8159, 0.7378, 0.6173], ["P", 0.9991, 0.7046, 0.3453], ["O", 0.7819, 0.5361, 0.8798], ["O", 0.2336, 0.7517, 0.7047], ["O", 0.6876, 0.2777, 0.5973], ["O", 0.4334, 0.7423, 0.6572], ["P", 0.4646, 0.2757, 0.289], ["P", 0.443, 0.008, 0.2689], ["H", 0.7976, 0.5051, 0.2575], ["H", 0.9396, 0.5462, 0.231], ["H", 0.4396, 0.1894, 0.2157], ["H", 0.8839, 0.687, 0.2157], ["H", 0.2002, 0.2974, 0.8684], ["H", 0.0517, 0.5053, 0.9026], ["H", 0.915, 0.8344, 0.9145], ["H", 0.8587, 0.5159, 0.876]]}, "definitions": "The barrier for holes is the channel's valence edge less the insulator's, and that for electrons is the insulator's conduction edge less the channel's. By our own rule, the glass's valence edge passes over one filled level for every 20 anions, which in oxides usually puts it 0.2 to 0.7 eV under the highest, and with nitrogen can put it further. Its conduction edge passes over up to as many empty levels that are spread over fewer than ten atoms.", "run_times": ["r²SCAN and HSE06 on the channel in our DFT code, 2 runs (3 to 12 atoms): 8 to 30 s each on 16 vCPUs (AMD EPYC, Intel Xeon).", "melt, quench and vibrations of the glass with PET-MAD, 6 runs (99 atoms): 812 to 2,364 s each on 4 vCPUs (AMD EPYC, Intel Xeon).", "r²SCAN relaxation of the glass in our DFT code, 6 runs (99 atoms): 220 to 445 s each on 16 vCPUs (AMD EPYC).", "levels of the glass in our DFT code, once with HSE06 and twice with dielectric-dependent PBE0, 6 runs (99 atoms): 234 to 857 s each on 16 vCPUs (AMD EPYC, Intel Xeon).", "melt and quench of the film with PET-MAD, 16 runs (131 atoms): 2,027 to 2,880 s each on 4 vCPUs (AMD EPYC).", "relaxation of the sheet on the film with PET-MAD and D3, 16 runs (167 atoms): 329 to 934 s each on 4 vCPUs (AMD EPYC).", "r²SCAN+rVV10 relaxation of the stack in our DFT code, 16 runs (167 atoms): 73 to 300 s each on 16 vCPUs (AMD EPYC, Intel Xeon)."]}